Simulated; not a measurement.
{"material": "amorphous Cu₅₅B₁₆Zr₁₆Co₁₃", "nominal_atomic_percent": {"B": 16.0, "Co": 13.0, "Cu": 55.0, "Zr": 16.0}, "how_its_cells_were_made": "The learned potential PET-OMat-S 1.0 cooled 6 melts of about 100 atoms (starting temperature 2900 to 3900 K) at 81 to 110 K/ps, with its pressure corrected to DFT's, to 45% of their starting temperature, and then to 300 K in a few ps. VASP, in r²SCAN at one k-point, with collinear spin from a ferromagnetic start, then relaxed each glass's atoms and volume at 0 K. So fast a quench leaves more disorder than a real glass has, and the composition may really crystallise or unmix.", "cell": "Number 1 of 6. One cell's values scatter about the glass's.", "atoms_in_the_cell": {"B": 16, "Co": 13, "Cu": 55, "Zr": 16}, "structure": {"method": "A learned potential's quench, relaxed in r²SCAN by VASP.", "cubic_cell_side_angstrom": 10.731, "positions_angstrom": {"B": [[2.32, 2.4, 0.77], [1.54, 1.91, 2.32], [4.35, 3.75, 8.52], [8.47, 10.69, 1.92], [3.88, 4.97, 7.25], [4.46, 3.11, 2.75], [3.51, 3.24, 7.06], [1.98, 7.32, 8.95], [3.1, 1.53, 10.27], [0.88, 3.54, 5.49], [7.42, 1.11, 2.7], [2.82, 3.25, 2.22], [6.84, 0.39, 1.19], [8.03, 4.75, 9.7], [1.21, 9.31, 1.46], [1.01, 8.14, 2.67]], "Co": [[0.03, 8.33, 4.5], [2.71, 6.74, 7.03], [0.78, 5.81, 8.94], [3.96, 1.86, 8.51], [0.54, 1.8, 4.5], [0.33, 2.22, 0.34], [5.47, 3.68, 6.81], [10.12, 9.48, 2.46], [9.26, 6.1, 8.98], [1.8, 0.38, 0.9], [1.92, 4.47, 6.86], [1.24, 3.69, 3.42], [6.12, 2.35, 1.82]], "Cu": [[8.04, 5.44, 3.11], [5.15, 6.18, 6.31], [8.7, 5.92, 0.83], [6.68, 4.55, 4.89], [6.85, 7.14, 4.86], [10.01, 4.18, 2.12], [10.04, 1.29, 9.04], [6.48, 10.2, 5.91], [8.64, 8.79, 5.96], [2.13, 9.04, 10.36], [10.3, 4.72, 6.99], [3.07, 1.94, 3.89], [5.53, 5.45, 8.84], [10.29, 2.15, 6.68], [5.73, 4.69, 2.7], [4.32, 10.35, 7.14], [1.31, 6.08, 2.52], [8.4, 8.34, 3.64], [2.39, 6.64, 0.2], [2.47, 7.29, 4.32], [0.76, 5.68, 4.95], [6.58, 3.29, 9.03], [6.22, 1.36, 7.5], [2.3, 9.12, 5.77], [5.72, 9.32, 0.46], [10.15, 1.42, 2.39], [10.21, 10.6, 0.38], [10.62, 9.74, 8.83], [4.01, 10.44, 9.69], [6.53, 7.1, 2.04], [4.87, 6.41, 0.37], [3.48, 5.39, 2.16], [6.56, 8.02, 7.13], [4.8, 6.75, 3.77], [3.14, 5.4, 9.13], [8.64, 8.64, 8.35], [4.07, 10.51, 4.58], [5.95, 1.16, 10.16], [1.7, 0.55, 9.06], [7.87, 2.72, 6.26], [2.15, 9.24, 8.0], [8.22, 8.65, 1.23], [8.48, 0.26, 7.41], [9.61, 3.93, 4.77], [8.05, 2.99, 3.27], [0.11, 10.33, 6.39], [10.11, 4.35, 10.36], [6.77, 4.6, 0.57], [9.92, 6.88, 2.61], [4.59, 8.39, 5.56], [6.32, 9.9, 8.64], [8.97, 3.31, 8.47], [8.05, 10.34, 10.19], [9.2, 6.41, 5.08], [1.56, 4.43, 0.73]], "Zr": [[10.58, 7.68, 10.68], [1.53, 10.42, 3.62], [5.73, 1.95, 4.6], [3.44, 4.48, 4.77], [4.37, 7.93, 8.72], [0.18, 7.5, 7.1], [4.18, 0.77, 1.65], [4.32, 3.58, 0.21], [2.26, 1.36, 6.38], [8.96, 0.41, 4.53], [7.17, 7.25, 9.91], [7.7, 5.45, 7.17], [1.52, 3.2, 8.95], [8.36, 2.29, 0.45], [6.23, 9.67, 3.16], [3.46, 8.3, 1.94]]}}, "density": {"method": "The volume that VASP's r²SCAN gave after the learned potential's quench.", "known_error": "Against 31 measured amorphous metals it was 3% high on average, and its root-mean-square error in a change was 9%.", "g_per_cm3": 7.92}}